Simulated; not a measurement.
{"material": "amorphous SiO₂/largely crystalline HfO₂ with an oxide layer of 75% La and 25% Rb", "family": "dipole layers between amorphous silica and largely crystalline hafnia", "design": {"dopant": "Rb", "codopant": "La", "share": 75}, "added_cations_1e14_per_cm2": {"La": 5.44, "Rb": 1.81}, "method": "Learned potentials made this structure. NEP89 quenched the two films, and PET-MAD relaxed them, and then, with every mass set to 25 u, melted the middle of the stack at 5000 K, held it at 3200 K for 4.5 ps, cooled it to 1400 K in 9 ps and then to 100 K, and relaxed it. r²SCAN at 500 eV (PAW, Γ point, dipole correction) then relaxed it for up to 12 steps, towards 0.12 eV/Å. Atoms tagged 0 stayed where the potentials put them, and those tagged 2 moved as one body. The undoped stacks' and crystalline oxides' values were calculated beforehand in the DFT code, with the same PAW files. A threshold shift is the vacuum step of a blank, which is the same stack with a layer of HfO₂, less this stack's.", "check_against_measurements": "This method missed its check: for six elements, differences between mean shifts were 0.32 V off, where 0.25 was allowed and predicting no change gives 0.44. That supports a large change's direction, and not its size. The other quantities are unchecked. No measured shift was compared for Rb.", "limits": "There is no silicon channel, gate metal or fixed charge, and the layer was put at the interface by hand. The potentials have no explicit long-range electrostatics. PET-MAD's energies favour large dipoles more than r²SCAN's do, so it probably exaggerates differences between layers. The slab's free faces can set its gap. The melt's height is fixed by an assumed volume for each oxide, which the added thickness mostly repeats.", "note": "This is one small glass. Its step scatters from glass to glass by 0.6 to 1.2 V, depending on the layer, so only the mean of many is a prediction. A state's shares are as the DFT code divides it among the atoms, and another division would give other shares.", "zero_of_the_shifts": "The blank only adds HfO₂ to HfO₂, which should shift nothing, yet its vacuum step lies 0.26 ± 0.05 V from that of the stack with no layer, for an unknown cause. So the zero of these shifts is unsure by about that much, and those from the blank were mostly more negative than the measured ones.", "threshold_shift_of_all_cells_V": {"mean": -1.153, "standard_error": 0.085, "cells": 126, "mean_from_the_stack_with_no_layer": -0.885}, "r2SCAN": {"vacuum_step_hafnia_less_silica_eV": -0.362, "slab_gap_eV": 4.221, "highest_filled_state_shares": {"O": 0.95, "Si": 0.0, "Hf": 0.04, "La": 0.0, "Rb": 0.0}, "lowest_empty_state_shares": {"O": 0.12, "Si": 0.0, "Hf": 0.07, "La": 0.8, "Rb": 0.0}, "threshold_shift_V": -1.003, "largest_force_left_eV_per_angstrom": 0.09, "dopants": {"La": {"effective_coordination_number": 5.47, "oxygen_bond_angstrom": 2.444, "share_of_its_oxygens_on_Si": 0.41, "share_of_its_oxygens_on_Hf": 0.67}, "Rb": {"effective_coordination_number": 7.38, "oxygen_bond_angstrom": 3.043, "share_of_its_oxygens_on_Si": 0.94, "share_of_its_oxygens_on_Hf": 0.18}}, "Si_O_Si_bridges": 40, "oxygens_on_one_Si": 16, "O_O_bonds": 0}, "structure_from_the_learned_potentials": {"cell_angstrom": [10.5, 10.5, 30.0], "elements": "O O O O O Si Si O Si Si Si Si O O O O O O Si O O O Si O Si Si O Si Si O O O O O O Si O O O O Si O O O O Si Si Si O O O Si Si Si O O O O O O O Si O O O Si O O Si Si O O Hf O O O Hf Hf O O O O Hf O O Hf O O Hf O Hf O O O Hf O O O O O Hf Hf O O O O O O O Hf O O O O O O O Hf Hf Hf Hf O O O O O Hf O O Hf Hf O O Hf Hf O O Hf Hf O Hf Hf O O O La La La O La Rb O Rb O O O O O La O La O", "tags": "000111011101001011000011101100111010001100010100101011000010011110001111122112112121112111222211122221122222211211121122211122222212112112111221111111111111111111", "positions_angstrom": [[0.65, 7.372, 8.906], [7.923, 1.244, 9.135], [8.606, 9.774, 6.122], [1.121, 1.899, 14.379], [2.721, 9.539, 11.169], [8.069, 6.504, 10.225], [7.054, 9.508, 6.565], [3.773, 4.945, 11.323], [8.225, 2.791, 9.484], [4.178, 3.794, 12.376], [3.577, 5.791, 7.497], [2.546, 8.235, 12.236], [9.646, 9.429, 8.43], [1.666, 3.479, 5.57], [8.932, 7.869, 10.405], [0.365, 2.667, 7.668], [9.782, 4.104, 12.591], [5.342, 4.156, 13.408], [6.63, 6.561, 7.3], [2.725, 1.775, 7.192], [2.504, 6.864, 6.898], [7.392, 6.573, 8.745], [2.186, 1.718, 13.154], [1.476, 1.246, 11.746], [6.122, 1.891, 11.307], [6.426, 0.661, 8.872], [5.749, 0.59, 10.316], [10.111, 4.232, 11.036], [10.016, 9.482, 6.862], [9.395, 3.806, 5.797], [9.65, 2.864, 10.248], [9.15, 5.314, 10.288], [3.893, 8.092, 13.062], [0.58, 0.2, 6.678], [0.027, 3.543, 17.045], [1.262, 1.297, 7.681], [8.175, 3.65, 8.11], [7.003, 2.709, 5.871], [6.96, 3.084, 10.503], [4.629, 2.458, 11.561], [0.353, 3.848, 6.521], [1.536, 0.612, 9.11], [5.041, 6.431, 7.589], [1.115, 5.597, 18.425], [3.737, 4.37, 6.751], [10.468, 9.393, 16.794], [5.783, 1.675, 6.18], [3.136, 2.977, 6.186], [6.983, 6.438, 11.368], [4.432, 2.27, 5.453], [3.177, 0.627, 13.834], [7.929, 3.869, 6.524], [2.49, 5.524, 10.52], [1.552, 0.043, 10.644], [6.676, 9.743, 8.137], [6.801, 7.912, 6.395], [5.627, 1.62, 7.815], [6.175, 0.134, 5.738], [2.767, 3.258, 13.045], [0.434, 5.36, 7.138], [0.163, 8.031, 6.445], [10.172, 8.505, 9.628], [0.261, 9.552, 10.716], [6.896, 1.42, 12.603], [2.298, 7.011, 11.143], [0.928, 6.899, 7.351], [2.892, 5.455, 8.928], [7.207, 5.324, 6.413], [1.307, 4.063, 17.908], [0.381, 7.475, 14.3], [1.166, 4.616, 10.731], [10.186, 8.558, 15.394], [7.153, 0.171, 17.318], [1.465, 0.1, 22.534], [10.209, 8.206, 24.544], [6.586, 6.751, 20.912], [6.052, 8.017, 19.222], [3.212, 1.517, 23.018], [1.481, 3.36, 19.434], [10.103, 1.48, 20.864], [6.713, 0.147, 24.489], [9.562, 6.692, 13.81], [10.21, 6.766, 23.021], [8.335, 5.149, 18.173], [1.086, 10.009, 19.749], [8.382, 5.785, 20.144], [4.96, 7.88, 22.73], [8.283, 1.964, 18.598], [1.567, 1.417, 20.102], [6.406, 8.558, 17.336], [4.961, 9.353, 24.119], [8.472, 5.352, 22.535], [3.211, 0.148, 24.49], [8.458, 7.878, 22.733], [8.3, 3.421, 17.052], [3.354, 1.279, 20.908], [7.035, 4.248, 20.399], [6.707, 8.206, 24.547], [4.961, 2.631, 22.727], [6.713, 5.396, 24.49], [4.961, 4.103, 24.118], [1.171, 5.346, 20.394], [6.169, 10.353, 15.564], [10.214, 5.397, 24.494], [3.211, 5.398, 24.492], [3.212, 8.208, 24.545], [8.472, 0.1, 22.535], [1.464, 5.35, 22.535], [10.213, 0.146, 24.492], [8.4, 2.709, 20.409], [3.169, 9.57, 16.423], [8.462, 2.629, 22.732], [3.107, 6.012, 20.778], [4.276, 9.217, 19.46], [10.234, 6.788, 20.837], [1.461, 7.878, 22.734], [8.181, 7.583, 19.132], [2.456, 0.854, 15.796], [3.21, 6.768, 23.019], [6.709, 6.767, 23.021], [1.462, 9.353, 24.12], [5.195, 6.277, 18.749], [7.931, 1.614, 16.068], [2.674, 3.806, 17.102], [4.966, 0.104, 22.534], [10.213, 2.956, 24.542], [8.462, 9.352, 24.12], [6.71, 2.957, 24.543], [1.464, 2.629, 22.73], [1.464, 4.102, 24.119], [4.505, 2.962, 17.673], [3.214, 2.956, 24.544], [8.584, 4.481, 15.355], [5.019, 5.163, 20.37], [6.71, 1.519, 23.019], [9.767, 4.26, 20.429], [6.723, 1.622, 20.967], [8.465, 4.102, 24.119], [5.218, 0.572, 20.175], [5.513, 1.156, 18.266], [2.53, 9.502, 18.373], [10.213, 1.515, 23.018], [4.962, 5.353, 22.533], [0.649, 0.302, 16.523], [4.454, 3.47, 19.586], [7.493, 5.498, 13.417], [0.398, 4.331, 14.658], [4.966, 8.446, 15.166], [6.9, 9.872, 19.712], [6.017, 2.027, 14.695], [5.145, 8.179, 10.363], [4.081, 1.942, 15.969], [9.37, 0.228, 13.257], [8.981, 9.599, 17.471], [0.885, 8.45, 17.733], [6.736, 6.97, 15.009], [2.609, 1.02, 18.272], [6.185, 3.564, 16.844], [8.251, 7.012, 16.676], [1.366, 6.392, 14.951], [9.319, 9.367, 20.222], [1.193, 8.386, 13.172]]}, "structure_after_r2SCAN": {"cell_angstrom": [10.5, 10.5, 30.0], "elements": "O O O O O Si Si O Si Si Si Si O O O O O O Si O O O Si O Si Si O Si Si O O O O O O Si O O O O Si O O O O Si Si Si O O O Si Si Si O O O O O O O Si O O O Si O O Si Si O O Hf O O O Hf Hf O O O O Hf O O Hf O O Hf O Hf O O O Hf O O O O O Hf Hf O O O O O O O Hf O O O O O O O Hf Hf Hf Hf O O O O O Hf O O Hf Hf O O Hf Hf O O Hf Hf O Hf Hf O O O La La La O La Rb O Rb O O O O O La O La O", "tags": "000111011101001011000011101100111010001100010100101011000010011110001111122112112121112111222211122221122222211211121122211122222212112112111221111111111111111111", "positions_angstrom": [[0.65, 7.372, 8.906], [7.923, 1.244, 9.135], [8.606, 9.774, 6.122], [1.038, 1.94, 14.357], [2.668, 9.556, 11.169], [8.017, 6.514, 10.252], [7.054, 9.508, 6.565], [3.685, 5.003, 11.34], [8.213, 2.79, 9.48], [4.102, 3.806, 12.324], [3.577, 5.791, 7.497], [2.436, 8.244, 12.203], [9.646, 9.429, 8.43], [1.666, 3.479, 5.57], [8.935, 7.839, 10.394], [0.365, 2.667, 7.668], [9.789, 3.884, 12.595], [5.269, 4.124, 13.364], [6.63, 6.561, 7.3], [2.725, 1.775, 7.192], [2.504, 6.864, 6.898], [7.392, 6.573, 8.745], [2.111, 1.728, 13.158], [1.418, 1.27, 11.737], [6.051, 1.919, 11.277], [6.426, 0.661, 8.872], [5.722, 0.6, 10.299], [10.074, 4.183, 11.06], [10.016, 9.482, 6.862], [9.395, 3.806, 5.797], [9.654, 2.856, 10.194], [9.018, 5.261, 10.43], [3.779, 8.046, 13.019], [0.58, 0.2, 6.678], [-0.198, 3.378, 16.988], [1.262, 1.297, 7.681], [8.175, 3.65, 8.11], [7.003, 2.709, 5.871], [6.94, 3.082, 10.487], [4.556, 2.511, 11.443], [0.353, 3.848, 6.521], [1.536, 0.612, 9.11], [5.041, 6.431, 7.589], [0.769, 5.472, 18.386], [3.737, 4.37, 6.751], [10.122, 9.282, 16.554], [5.783, 1.675, 6.18], [3.136, 2.977, 6.186], [6.883, 6.515, 11.347], [4.432, 2.27, 5.453], [3.084, 0.622, 13.834], [7.929, 3.869, 6.524], [2.419, 5.553, 10.5], [1.501, 0.063, 10.651], [6.676, 9.743, 8.137], [6.801, 7.912, 6.395], [5.627, 1.62, 7.815], [6.175, 0.134, 5.738], [2.725, 3.249, 13.027], [0.434, 5.36, 7.138], [0.163, 8.031, 6.445], [10.16, 8.499, 9.63], [0.219, 9.568, 10.708], [6.757, 1.448, 12.608], [2.191, 7.042, 11.094], [0.928, 6.899, 7.351], [2.892, 5.455, 8.928], [7.207, 5.324, 6.413], [1.046, 3.946, 17.873], [0.227, 7.4, 14.145], [1.094, 4.65, 10.7], [9.828, 8.353, 15.213], [6.844, 0.073, 17.266], [1.11, -0.052, 22.457], [9.854, 8.053, 24.467], [6.231, 6.63, 20.83], [5.721, 7.904, 19.14], [2.858, 1.365, 22.941], [1.183, 3.206, 19.371], [9.751, 1.304, 20.767], [6.359, -0.005, 24.412], [9.58, 6.509, 13.467], [9.856, 6.613, 22.944], [8.06, 4.998, 18.14], [0.777, 9.764, 19.727], [8.051, 5.645, 20.088], [4.606, 7.728, 22.654], [7.976, 1.87, 18.51], [1.197, 1.217, 19.997], [6.113, 8.384, 17.258], [4.607, 9.201, 24.042], [8.118, 5.199, 22.458], [2.857, -0.005, 24.414], [8.104, 7.725, 22.656], [8.097, 3.314, 16.942], [2.99, 1.141, 20.791], [6.695, 4.123, 20.332], [6.353, 8.054, 24.47], [4.606, 2.479, 22.65], [6.358, 5.244, 24.413], [4.607, 3.95, 24.041], [0.817, 5.184, 20.345], [5.827, 10.256, 15.556], [9.86, 5.244, 24.417], [2.857, 5.246, 24.415], [2.858, 8.055, 24.468], [8.118, -0.052, 22.458], [1.109, 5.198, 22.458], [9.859, -0.007, 24.415], [8.042, 2.577, 20.332], [2.889, 9.43, 16.379], [8.107, 2.476, 22.655], [2.761, 5.887, 20.723], [3.975, 9.121, 19.366], [9.895, 6.645, 20.774], [1.106, 7.726, 22.657], [7.855, 7.466, 19.099], [2.195, 0.731, 15.798], [2.855, 6.616, 22.943], [6.354, 6.615, 22.944], [1.107, 9.2, 24.043], [4.824, 6.169, 18.667], [7.618, 1.531, 15.984], [2.435, 3.832, 17.072], [4.612, -0.048, 22.457], [9.859, 2.804, 24.465], [8.107, 9.199, 24.043], [6.355, 2.805, 24.466], [1.11, 2.476, 22.654], [1.109, 3.95, 24.042], [4.314, 3.04, 17.571], [2.859, 2.804, 24.467], [8.473, 4.516, 15.346], [4.669, 5.063, 20.308], [6.356, 1.366, 22.942], [9.437, 4.103, 20.387], [6.385, 1.472, 20.889], [8.11, 3.95, 24.042], [4.864, 0.504, 20.037], [5.186, 1.15, 18.173], [2.183, 9.277, 18.3], [9.858, 1.363, 22.941], [4.608, 5.201, 22.456], [0.267, 0.149, 16.081], [4.157, 3.361, 19.521], [7.43, 5.4, 13.32], [0.318, 4.325, 14.656], [4.744, 8.27, 15.144], [6.576, 9.804, 19.508], [5.675, 1.908, 14.65], [5.069, 8.225, 10.363], [3.772, 1.902, 16.022], [9.256, 0.382, 13.372], [8.663, 9.49, 17.282], [0.532, 8.378, 17.534], [6.607, 6.887, 14.869], [2.065, 0.78, 18.11], [5.98, 3.559, 16.683], [8.003, 6.879, 16.653], [1.243, 6.412, 14.899], [8.982, 9.225, 20.185], [1.083, 8.404, 13.129]]}, "run_times": ["melt and quench of 2 cells with the learned potential PET-MAD, 64 runs (162 atoms): 1,971 to 5,144 s each on 4 vCPUs (AMD EPYC, Intel Xeon).", "r²SCAN relaxation, 126 runs (162 atoms): 99 to 1,410 s each on 16 vCPUs (AMD EPYC, Intel Xeon).", "HSE06 single point, 4 runs (162 atoms): 381 to 1,614 s each on 16 vCPUs (AMD EPYC, Intel Xeon)."]}